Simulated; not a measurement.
{"formula": "SrRhPd2Ga4", "space_group": "R-3m", "property": "orbital make-up of the electronic states", "method": {"name": "r²SCAN, with Löwdin's projections of the states", "program": "our DFT code", "known_error": "In our tests on 61 crystals, our DFT code and VASP agreed within 0.05 eV on a centre and 1 point on a share nine times in ten, but another choice of orbitals often changes a share by 10 to 60% of itself, and typically moves a centre by 0.1 eV, or by 0.3 for an early metal's d and 0.7 for a metal's p."}, "notes": ["Our DFT code projects the states on free atoms' orbitals, made orthogonal by Löwdin's method, and our own script averages over energy, so counts and shares are approximate.", "A shell's centre is the mean energy of the middle 80% of its filled states, over all its element's atoms, and its marks are the means around their 10% and 90% points. Its count includes its share of the bonds, so a formally empty shell has one too.", "Energies are from the Fermi level, and states are counted down to −12 eV, or −17 for Ga 4s and Ga 4p. A shell may have gaps between its marks, so its centre is a mean and needn't be a level. Weight in a distant band can pull a mark far out, and the centre too.", "Densities of states are of both spins, and are converged to about 5%, except beside narrow peaks and in dips. Those at the Fermi level are averaged over about 0.1 eV, so beside a steep edge they take in its tail.", "The rest of the states lies in shells that aren't named, such as most elements' outer s, or in no orbital, as between the atoms. Most metals' empty p shells aren't projected on, so their neighbours' counts and shares take in part of that weight.", "The empty d shell of Sr is projected on for the shares, and not for the counts.", "The d shell of Sr is wide enough to take in part of the neighbours' states, so its weight at the Fermi level can be too high."], "structure": {"cell": {"a": 4.244, "c": 28.303}, "sites": [["Sr", "3a", 0, 0, 0], ["Rh", "3b", 0, 0, 0.5], ["Pd", "6c", 0, 0, 0.2292], ["Ga", "6c", 0, 0, 0.1349], ["Ga", "6c", 0, 0, 0.4076]], "relaxed_in": "r²SCAN", "starting_structure": "a calculated one from the Alexandria database"}, "values": {"filled_shells": {"Rh 4d": {"electrons_per_atom": 8.4, "centre_eV": -2.8, "lower_mark_eV": -5.5, "upper_mark_eV": -1.2}, "Pd 4d": {"electrons_per_atom": 9.3, "centre_eV": -3.63, "lower_mark_eV": -5.4, "upper_mark_eV": -2.0}, "Ga 4s": {"electrons_per_atom": 1.2, "centre_eV": -6.63, "lower_mark_eV": -9.3, "upper_mark_eV": -1.8}, "Ga 4p": {"electrons_per_atom": 2.2, "centre_eV": -3.29, "lower_mark_eV": -7.7, "upper_mark_eV": -0.5}}, "states_at_the_fermi_level_per_eV_per_atom": 0.41, "mean_states_per_eV_per_atom_in_ranges_from_the_fermi_level": {"−1.5 to 0 eV": 0.46, "−0.3 to 0 eV": 0.5, "0 to 0.3 eV": 0.31, "0 to 1.5 eV": 0.36}, "shares_at_the_fermi_level_percent": {"Ga 4p": 41, "Rh 4d": 19, "Pd 4d": 16, "Sr 4d": 11, "Ga 4s": 8, "the rest": 6}, "states_at_the_fermi_level_per_eV_per_atom_of_its_element": {"Sr 4d": 0.36, "Rh 4d": 0.61, "Pd 4d": 0.26, "Ga 4s": 0.069, "Ga 4p": 0.34}}, "ground_state": {"method": "r²SCAN", "program": "our DFT code", "energy_above_hull_meV_per_atom": 71, "magnetic_order": "none"}, "notes_on_the_results": {"notes": ["Within 1.5 eV of the Fermi level the density of states, per eV and atom and averaged over about 0.1 eV, is highest (0.68) at −1.45 eV. Within 1.5 eV of the Fermi level it is lowest (0.28) at −0.85 eV."]}, "run_times": {"this_property": ["Our DFT code, r²SCAN single point with density of states, 2 runs (8 atoms, 10×10×10 k-mesh, 18×18×18 k-mesh for the density of states): 36 to 49 s each on 16 vCPUs (AMD EPYC).", "Of these, the runs added for the analysis of the shells (methods run: r²SCAN) used 9.6 vCPU-minutes.", "Of these, the runs added for the analysis of the Fermi level (methods run: r²SCAN) used 13 vCPU-minutes.", "A calculation may also rest on runs that weren't added for it."]}}